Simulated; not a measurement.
{"formula": "HfNCl", "space_group": "R-3m", "property": "refractive index and optical absorption", "method": {"name": "r²SCAN+rVV10 by independent particles, moved to HSE06's gap, without excitons, local fields, phonons or spin–orbit coupling", "program": "dft", "known_error": "In our tests on 54 crystals with direct gaps over 1.2 eV, it missed the refractive index measured below the gap by 3% on average, while Abbe numbers were about a quarter too high, and absorption near the edge was often only half the measured."}, "notes": ["Local fields would lower the index and the absorption most for light polarised perpendicular to its layers. In our tests on four layered semiconductors, that index less the one within the layers was 0.2 to 0.6 too high, so a large birefringence may be half the real one, and a small one many times too small or of the wrong sign.", "The onsets share the error of HSE06's gap. In our tests on 150 semiconductors to which it gave 1 to 4 eV, HSE06 missed the measured gap by 0.3 eV on average, and was up to about 1 eV too narrow in ionic ones.", "Coordinates of k are in the reciprocal axes of the conventional cell.", "The remaining notes are on the crystal's structure and ground state.", "The gap in r²SCAN+rVV10 is typically 20 to 30% too narrow, by our tests."], "structure": {"cell": {"a": 3.565, "c": 27.67}, "sites": [["Hf", "6c", 0, 0, 0.1196], ["N", "6c", 0, 0, 0.1976], ["Cl", "6c", 0, 0, 0.3878]], "relaxed_in": "r²SCAN+rVV10", "starting_structure": "a calculated one from the Materials Project"}, "values": {"refractive_index_at_long_wavelengths": 2.25, "electronic_permittivity": 5.05, "refractive_index_at_589_nm": 2.31, "refractive_index_at_589_nm_by_polarisation": {"across c": 2.34, "along c": 2.24}, "birefringence_at_long_wavelengths": 0.084, "birefringence_at_589_nm": 0.097, "abbe_number": 28, "onset_of_direct_absorption_at_1_per_μm_eV": 4.47, "onset_above_band_gap_eV": 1.27, "onset_of_direct_absorption_at_10_per_μm_eV": 4.7, "direct_absorption_at_589_nm_per_μm": 0, "efficiency_of_an_ideal_solar_cell_0.5_μm_thick_by_direct_absorption_percent": 0.1}, "ground_state": {"method": "r²SCAN+rVV10", "program": "dft", "energy_above_hull_meV_per_atom": 0, "magnetic_order": "none"}, "notes_on_the_results": {"notes": ["Every transition is moved up by 0.77 eV, which makes the least direct gap 3.64 eV, as in HSE06. The band gap in HSE06 is 3.20 eV, and without phonons nothing is absorbed between the two.", "The transition across r²SCAN+rVV10's least direct gap, at a point near k = (0.33, 0.33, 0), is weak: its Kane energy 2|p|²/m is 0.03 eV, as a mean over polarisations (0.00 across c and 0.08 along c). The first transition at that point whose mean Kane energy is 1 eV or more lies 2.06 eV higher.", "Direct absorption that is under 1 per μm, but can still matter in a thick piece, begins at the least direct gap of 3.64 eV.", "Some polarisation reaches 1 per μm at 4.05 eV, and at 4.48 eV all of them do, a spread of 0.44 eV. By axis, it is first reached at 4.48 eV across c and 4.05 eV along c.", "Up to 11 eV, the mean ε₂, smoothed, has peaks of 7.2 at 6.3 eV and 9.6 at 8.5 eV."]}, "run_times": {"this_property": ["HSE06 single point with band energies (6 atoms, 100 k-points, bands at 2 k-points): 13 s on 16 vCPUs (AMD EPYC).", "r²SCAN+rVV10 single point with independent-particle optics, 2 runs (6 atoms, 169 k-points): 9 s (1 k-point for the optics, 21 empty bands) and 7.5 min (32 empty bands) on 4 vCPUs (AMD EPYC).", "Together these used 34 vCPU-minutes."]}}